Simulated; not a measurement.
{"formula": "BaCaPI", "space_group": "R3m", "property": "effective masses", "method": {"name": "r²SCAN+rVV10 without spin–orbit coupling or phonons, as the bare bands' conductivity masses, averaged over each edge's carriers at 300 K", "program": "The DFT code and BoltzTraP2 26.3.1", "known_error": "We have no test on bands as narrow as its holes', whose masses depend strongly on the functional, and whose real carriers often hop as small polarons, while in our tests the electrons' masses of 12 semiconductors were 8% off HSE06's."}, "notes": ["A carrier's mass is the harmonic mean over directions.", "The distance to the next band is the least at one k-point, among the states within 0.1 eV of the edge.", "Spin–orbit coupling on its heavy atoms can change the masses markedly.", "Spin–orbit coupling splits a degenerate valence top, and can make the holes' density-of-states mass lighter.", "Coordinates of k are in the reciprocal axes of the conventional cell.", "The remaining notes are on the crystal's structure and ground state.", "The gap in r²SCAN+rVV10 is typically 20 to 30% too narrow, by our tests."], "structure": {"cell": {"a": 4.49, "c": 23.553}, "sites": [["Ba", "3a", 0, 0, 0], ["Ca", "3a", 0, 0, 0.4638], ["P", "3a", 0, 0, 0.7408], ["I", "3a", 0, 0, 0.224]], "relaxed_in": "r²SCAN+rVV10", "starting_structure": "a calculated one from the Open Quantum Materials Database"}, "values": {"electron_mass_mₑ": 0.49, "electron_masses_by_direction_mₑ": {"in the ab plane": 0.48, "along c": 0.51}, "electron_density_of_states_mass_mₑ": 1.2, "effective_density_of_conduction_states_at_300_K_per_cm3": 3.2e+19, "conduction_bottom_at": "zone-boundary point k = (0, 0.5, 1)", "distance_to_the_next_conduction_band_eV": 1.79, "hole_mass_mₑ": 3.9, "hole_masses_by_direction_mₑ": {"in the ab plane": 3.5, "along c": 5.0}, "hole_density_of_states_mass_mₑ": 6.9, "effective_density_of_valence_states_at_300_K_per_cm3": 4.5e+20, "valence_top_at": "Γ", "distance_to_the_next_valence_band_eV": 0.0}, "ground_state": {"method": "r²SCAN+rVV10", "program": "dft", "energy_above_hull_meV_per_atom": 27, "magnetic_order": "none"}, "notes_on_the_results": {"notes": ["Two bands meet at the valence top, to within 5 meV."]}, "run_times": {"this_property": ["r²SCAN+rVV10 single point with band energies, 4 runs (4 atoms, 64 k-points): from 14 s (bands at 91 k-points) to 49 s (bands at 289 k-points) on 4 vCPUs (Intel Xeon), summing to 2.0 min.", "r²SCAN+rVV10 single point with band energies, 2 runs (4 atoms, 64 k-points, bands at 320 k-points): 5 to 11 s each on 16 vCPUs.", "BoltzTraP2, band interpolation and Boltzmann transport (4 atoms, 4 bands, 644 irreducible k-points): 28 s on 4 vCPUs (AMD EPYC).", "Together these used 14 vCPU-minutes."]}}